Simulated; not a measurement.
{"formula": "RbYSiO4", "space_group": "P2_1/m", "property": "electric field gradients and quadrupole couplings", "method": {"name": "r²SCAN", "program": "dft", "known_error": "In our tests on 74 crystals, 83 quadrupole couplings of various elements lay typically 10% from the measured ones, and within 25% four times in five, though small ones can be far off."}, "notes": ["The gradients are for atoms at rest. Vzz is the tensor's principal value of largest size. A coupling is the size of eQVzz/h, for the isotope's tabulated quadrupole moment Q (Stone, IAEA, INDC(NDS)-0833, 2021). A site's number counts its element's sites in the structure's order.", "The remaining notes are on the crystal's structure and ground state.", "The gap in r²SCAN is typically 20 to 30% too narrow, by our tests."], "caution": "Some of these results are doubtful; see the notes after them.", "structure": {"cell": {"a": 5.554, "b": 5.612, "c": 7.566, "beta": 107.43}, "sites": [["Rb", "2e", 0.1962, 0.25, 0.4318], ["Y", "2e", 0.2803, 0.25, 0.9571], ["Si", "2e", 0.7384, 0.25, 0.8405], ["O", "2e", 0.9188, 0.25, 0.7077], ["O", "2e", 0.9291, 0.25, 0.0523], ["O", "4f", 0.4556, 0.5237, 0.1795]], "relaxed_in": "r²SCAN", "starting_structure": "a calculated one from the Alexandria database"}, "values": {"sites": {"Rb": {"Vzz_1e21_V_per_m2": 4.08, "asymmetry": 0.98, "isotope": "87Rb", "quadrupole_coupling_size_MHz": 13.2, "highest_NQR_line_MHz": 7.57}, "Y": {"Vzz_1e21_V_per_m2": 7.53, "asymmetry": 0.31}, "Si": {"Vzz_1e21_V_per_m2": -2.19, "asymmetry": 0.45}, "O1": {"Vzz_1e21_V_per_m2": 3.84, "asymmetry": 0.24, "isotope": "17O", "quadrupole_coupling_size_MHz": 2.38, "highest_NQR_line_MHz": 0.705}, "O2": {"Vzz_1e21_V_per_m2": 2.57, "asymmetry": 0.35, "isotope": "17O", "quadrupole_coupling_size_MHz": 1.59, "highest_NQR_line_MHz": 0.465}, "O3": {"Vzz_1e21_V_per_m2": 3.27, "asymmetry": 0.07, "isotope": "17O", "quadrupole_coupling_size_MHz": 2.02, "highest_NQR_line_MHz": 0.607}}}, "ground_state": {"method": "r²SCAN", "program": "dft", "energy_above_hull_meV_per_atom": 29, "magnetic_order": "none"}, "notes_on_the_results": {"notes": ["Where the asymmetry is near 1, Vzz's sign and axis say little."]}, "run_times": {"this_property": ["r²SCAN single point with electric field gradients (14 atoms, 180 k-points): 14 s on 4 vCPUs (Intel Xeon)."]}}